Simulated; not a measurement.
{"formula": "In2GaBi2", "space_group": "Ibam", "property": "relaxed structure and formation energy", "method": {"name": "r²SCAN+rVV10", "program": "dft"}, "notes": ["DFT took every step of the relaxation. No distortion of lower symmetry was looked for, except any that an order of spins or orbitals brings, so the crystal may be unstable against one.", "The values with spin–orbit coupling rest on a further run, with no atom moved. All the others leave it out.", "The hull is built from a list of measured and predicted phases of these elements, in the same method. Most of those were relaxed by a learned potential and then loosely by DFT, which in a few left the potential's cell as it was.", "Without spin–orbit coupling, which lowers free atoms of Tl, Pb, Bi and Po, the cohesive energy is too high.", "The states at the Fermi level are averaged over about 0.1 eV.", "The formation energy is relative to fcc In, α-Ga and rhombohedral Bi.", "Our list of phases has no other structure of this formula, so none was compared."], "values": {"formation_energy_eV_per_atom": 0.09, "energy_above_hull_meV_per_atom": 121, "cohesive_energy_eV_per_atom": 2.59, "band_gap_eV": 0.0, "states_at_fermi_level_per_eV_per_atom": 0.47, "unenhanced_sommerfeld_coefficient_mJ_per_K2_per_mol_of_atoms": 1.1, "density_g_per_cm3": 9.04, "volume_Å3_per_atom": 26.34, "magnetic_order": "none", "formation_energy_with_spin_orbit_eV_per_atom": 0.086, "band_gap_with_spin_orbit_eV": 0.0, "states_at_fermi_level_with_spin_orbit_per_eV_per_atom": 0.41, "dimensions_of_bonding": 3, "is_polar": false, "nearest_neighbours_Å": {"Ga–Ga": 2.7, "In–Ga": 3.06, "Ga–Bi": 3.3}, "neighbours": {"In": "2 Ga at 3.06 Å, 5 In (1 at 3.14, 2 at 3.25 and 2 at 3.73 Å) and 4 Bi (3 at 3.30 and 1 at 3.35 Å)", "Ga": "2 Ga at 2.70 Å (180° apart), 4 In at 3.06 Å and 4 Bi at 3.30 Å", "Bi": "2 Ga at 3.30 Å, 4 In (3 at 3.30 and 1 at 3.35 Å) and 4 Bi (2 at 3.37 and 2 at 3.64 Å)"}, "lowest_mixture_of_other_formulas": [{"formula": "InBi", "space_group": "F-43m", "share_of_atoms": 0.8, "formation_energy_eV_per_atom": -0.04, "structure_is_from": "the Materials Project"}, {"formula": "Ga", "share_of_atoms": 0.2}], "energy_above_that_mixture_meV_per_atom": 121, "lower_form_from_a_second_start": {"space_group": "Ibam", "cell": {"a": 7.251, "b": 12.709, "c": 6.348}, "sites": [["In", "8j", 0.1563, 0.3894, 0], ["Ga", "4a", 0, 0, 0.25], ["Bi", "8j", 0.2324, 0.1405, 0]]}}, "structure": {"cell": {"a": 6.658, "b": 14.649, "c": 5.402}, "sites": [["In", "8j", 0.1357, 0.4124, 0], ["Ga", "4a", 0, 0, 0.25], ["Bi", "8j", 0.183, 0.1881, 0]], "relaxed_in": "r²SCAN+rVV10", "before_relaxation": {"source": "a calculated one from the Alexandria database", "space_group": "Ibam", "cell": {"a": 6.802, "b": 15.014, "c": 5.422}, "sites": [["In", "8j", 0.1355, 0.4118, 0], ["Ga", "4a", 0, 0, 0.25], ["Bi", "8j", 0.172, 0.1909, 0]]}}, "notes_on_the_results": {"notes": ["Started from a learned potential's guess instead, DFT relaxes the crystal into another form, with space group Ibam and 29.25 Å³ per atom, which is 20 meV per atom lower, and which the energy above the hull doesn't count.", "Neighbours in that form: In has 5 Bi at 3.10 to 3.30 Å, 2 Ga at 3.27 Å and 1 In at 3.61 Å. Ga has 4 Bi at 2.92 Å, 2 Ga at 3.17 Å and 4 In at 3.27 Å. Bi has 2 Ga at 2.92 Å and 5 In at 3.10 to 3.30 Å.", "The other values and the later notes are of the crystal, and not of that form.", "The InBi in the mixture lies 13 meV per atom below a measured form, which is in space group P4/nmm (COD 9008957).", "No lower state came from starting with parallel or opposed spins."], "on_the_method": {"known_error": "On compounds with a large volume per atom in our tests, it missed measured formation enthalpies by 0.06 eV per atom and volumes by 1.7% on average. Its competing phases and elements may have used any of our builds. Put on one zero, their energies agreed within 0.13 meV per atom in nine of ten, but about one magnetic run in fifty ended in another state."}}, "run_times": {"relaxation_and_ground_state": ["The learned potential PET-MAD, first guess at the structure, which DFT may not use (10 atoms): 11 s on 4 vCPUs (Intel Xeon).", "r²SCAN+rVV10 single point, 4 runs (10 atoms): from 10 s (135 k-points, light settings) to 14 s (36 k-points, spin-polarised) on 4 vCPUs (AMD EPYC), summing to 48 s.", "r²SCAN+rVV10 single point, 9 runs: from 7 s (10 atoms, 135 k-points, spin-polarised, light settings) to 14 s (20 atoms, 64 k-points, spin-polarised, light settings) on 16 vCPUs (AMD EPYC), summing to 91 s.", "r²SCAN+rVV10 relaxation, 6 runs (10 atoms): from 10 s (147 k-points, 5 steps) to 21 s (320 k-points, 8 steps) on 16 vCPUs (AMD EPYC), summing to 90 s.", "r²SCAN+rVV10 single point with band energies (10 atoms, 200 k-points, bands at 169 k-points): 15 s on 16 vCPUs (AMD EPYC).", "r²SCAN+rVV10 single point with density of states (10 atoms, 72 k-points, 576-point k-mesh for the density of states): 7 s on 16 vCPUs (AMD EPYC).", "r²SCAN+rVV10+SOC single point with density of states (10 atoms, 72 k-points, 576-point k-mesh for the density of states): 25 s on 16 vCPUs (AMD EPYC).", "Together these used 65 vCPU-minutes."]}}